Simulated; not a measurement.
{"formula": "Na3Ba2SrAs2P", "space_group": "Amm2", "property": "refractive index and optical absorption", "method": {"name": "r²SCAN+rVV10 by independent particles, moved to HSE06's gap, without excitons, local fields, phonons or spin–orbit coupling", "program": "dft", "known_error": "In our tests on 54 crystals with direct gaps over 1.2 eV, it missed the refractive index measured below the gap by 3% on average, while Abbe numbers were about a quarter too high, and absorption near the edge was often only half the measured."}, "notes": ["The onsets share the error of HSE06's gap. In our tests on 150 semiconductors to which it gave 1 to 4 eV, HSE06 missed the measured gap by 0.3 eV on average, and was up to about 1 eV too narrow in ionic ones.", "The remaining notes are on the crystal's structure and ground state.", "The gap in r²SCAN+rVV10 is typically 20 to 30% too narrow, by our tests."], "caution": "Some of these results are doubtful; see the notes after them.", "values": {"refractive_index_at_long_wavelengths": 2.74, "electronic_permittivity": 7.5, "refractive_index_at_589_nm": 3.37, "refractive_index_at_589_nm_by_polarisation": {"along a": 3.29, "along b": 3.43, "along c": 3.41}, "birefringence_at_long_wavelengths": 0.006, "birefringence_at_589_nm": 0.139, "abbe_number": null, "onset_of_direct_absorption_at_1_per_μm_eV": 1.75, "onset_above_band_gap_eV": 0.13, "onset_of_direct_absorption_at_10_per_μm_eV": 2.29, "direct_absorption_at_589_nm_per_μm": 4.8, "efficiency_of_an_ideal_solar_cell_0.5_μm_thick_by_direct_absorption_percent": 25.9}, "structure": {"cell": {"a": 4.671, "b": 13.651, "c": 7.976}, "sites": [["Na", "2a", 0, 0, 0], ["Na", "4d", 0, 0.1179, 0.3615], ["Ba", "4e", 0.5, 0.2055, 0.0332], ["Sr", "2b", 0.5, 0, 0.6463], ["As", "4d", 0, 0.1613, 0.7368], ["P", "2b", 0.5, 0, 0.2482]], "relaxed_in": "r²SCAN+rVV10", "starting_structure": "a calculated one from the Open Quantum Materials Database"}, "ground_state": {"method": "r²SCAN+rVV10", "program": "dft", "energy_above_hull_meV_per_atom": 9, "magnetic_order": "none"}, "notes_on_the_results": {"notes": ["Every transition is moved up by 0.25 eV, which makes the least direct gap 1.62 eV, as in HSE06. That is also its band gap.", "The transition across r²SCAN+rVV10's least direct gap, at Γ, is weak: its Kane energy 2|p|²/m is 0.53 eV, as a mean over polarisations (1.6 along a, 0.00 along b and 0.00 along c). The first transition at that point whose mean Kane energy is 1 eV or more lies 0.21 eV higher.", "Some polarisation reaches 1 per μm at 1.66 eV, and at 2.03 eV all of them do, a spread of 0.37 eV. By axis, it is first reached at 1.66 eV along a, 1.98 eV along b and 2.03 eV along c.", "Up to 9 eV, the mean ε₂, smoothed by 0.1 eV, has a peak of 13 at 3.6 eV.", "Light of 589 nm lies above the direct gap, so the index there is the real part of a complex one, which we haven't tested and which can change fast with the wavelength. The mean index rises by 0.2779 from 656 to 486 nm, for an Abbe number of 8.6, which doesn't count, since the crystal absorbs at or near those wavelengths.", "Sunlight (AM1.5G) offers 24.8 mA/cm² above the band gap of 1.62 eV, of which a film 500 nm thick on a mirror, with no reflection at its front, absorbs 21.4. With only the radiative loss of a perfect absorber with that gap, a film's efficiency would be 25.9%."]}, "run_times": {"this_property": ["HSE06 single point with band energies (9 atoms, 60 k-points, bands at 5 k-points): 11 s on 16 vCPUs (AMD EPYC).", "r²SCAN+rVV10 single point with independent-particle optics (9 atoms, 60 k-points, 107 bands, k·p interpolation between the k-points): 87 s on 4 vCPUs (Intel Xeon).", "r²SCAN+rVV10 single point with independent-particle optics (9 atoms, 60 k-points, 1 k-point for the optics, 30 empty bands): 59 s on 4 vCPUs (Intel Xeon).", "Together these used 13 vCPU-minutes."]}}